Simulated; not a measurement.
{"formula": "YAu2In", "space_group": "P6_3/mmc", "property": "optical response and colour of a metal", "method": {"name": "r²SCAN", "program": "dft", "known_error": "In our tests on 21 metals, its reflectance near 633 nm missed the measured one by 4 percentage points in the median, but by 19 to 28 in copper, TiN and AuAl₂, and in an earlier test by 38 in VN."}, "notes": ["The spectrum is that of independent particles, without local fields or spin–orbit coupling. The free electrons' damping isn't calculated, but taken as 0.1 eV. The transitions between bands are smeared by 0.1 eV, and their lifetimes, which would smooth peaks and dips, are left out.", "A reflectance is a flat surface's at normal incidence, and the colour is that of its mirror reflection in daylight. They and ε are means over polarisations. The film is free-standing and has that mean ε, and the sunlight is AM1.5G. The sphere is far smaller than the wavelength, and a value for a range is a mean over photon energy. The dip is the lowest clear local minimum from 390 to 750 nm, and its place is only rough.", "r²SCAN puts the filled d bands of Au too high, so any transitions from them begin too low, in a true metal by some tenths of an eV.", "The lowest plasmon is taken as the first energy at which ε₁ rises through zero with an ε₂ under 2, or under 5 if that zero is sharp. The strongest peak of energy loss can lie far higher. Over 8 eV ε₁ often grazes zero, so the plasmon can be many eV wide, and another zero could have counted. Its energy hasn't been tested against measurement."], "structure": {"cell": {"a": 4.718, "c": 9.012}, "sites": [["Y", "2c", "1/3", "2/3", 0.25], ["Au", "4f", "1/3", "2/3", 0.5921], ["In", "2a", 0, 0, 0]], "relaxed_in": "r²SCAN", "starting_structure": "a calculated one from the Open Quantum Materials Database"}, "values": {"unscreened_plasma_energy_of_free_electrons_eV": 4.84, "least_unscreened_plasma_energy_over_polarisations_eV": 3.92, "polarisation_of_plasmon_and_onset": "across c", "lowest_plasmon_eV": 11.59, "interband_onset_eV": null, "reflectance_percent": {"450 nm": 45, "550 nm": 47, "633 nm": 45, "650 nm": 44}, "permittivity_at_633_nm": {"ε1": 0.53, "ε2": 12}, "dip_in_reflectance": {"wavelength_nm": 440, "reflectance_percent": 44}, "interband_ε2": {"0.5 eV": 73, "0.75 eV": 49, "1 eV": 30, "1.25 eV": 22, "1.5 eV": 14, "2 eV": 13, "3 eV": 11, "5 eV": 7.4}, "colour_CIELAB": {"L*": 74, "a*": -2, "b*": 2, "C*": 2}, "sunlight_absorbed_by_an_opaque_piece_percent": 40, "daylight_through_a_10_nm_film_percent": 33, "width_of_hyperbolic_range_eV": 0.0, "absorption_of_a_small_sphere_in_water_um2_per_um3": {"400 to 700 nm": 20, "700 to 1350 nm": 7.0}, "mean_interband_ε2_from_800_to_2500_nm": 35}, "ground_state": {"method": "r²SCAN", "program": "dft", "energy_above_hull_meV_per_atom": 0, "magnetic_order": "none"}, "notes_on_the_results": {"notes": ["The free electrons' plasma energy is 4.84 eV (5.2 across c and 3.9 along c). The plasmon is given for light polarised across c, where the crystal conducts best. That polarisation's ε₁ first rises through zero at 1.87 eV, but with an ε₂ of 10 that is too damped to count as a plasmon. The lowest zero that is sharp, or has little loss, is the plasmon at 11.59 eV.", "Up to 8 eV, the mean ε₂ of the transitions between bands has a local peak of 13 at 2.2 eV. For light polarised across c, the ε₂ of the transitions between bands is already over 1 at 0.3 eV, the lowest energy that is looked at, so no onset is given. A clear window, in which it stays under 1 just above the plasmon, is looked for only where the plasmon lies under 5 eV.", "At 633 nm, by axis, ε is 0.90 + 12i across c and −0.21 + 13i along c. Depending on the polarisation, it reflects 44% across c and 47% along c, a contrast of 3 points.", "Between 0.5 and 5 eV, a small sphere of it in water absorbs with its most prominent peak at 1.76 eV, where its cross-section for each volume is 20 μm² per μm³ and ε is −3.0 + 8.3i for the polarisation that absorbs most. By 5 eV that cross-section has risen further, to 64. The sphere's plasmon needs ε₁ near −3.5 and a small ε₂.", "From 4.97 eV to 6.05 eV, ε₁ is negative for one polarisation and positive for another, and that is the widest of several such stretches. But to count as hyperbolic it has to be larger in size than ε₂ in both, and no such range is 0.05 eV wide. Within that stretch it comes nearest at 5.64 eV, where ε is −2.2 + 6.0i across c and 1.2 + 5.5i along c."]}, "run_times": {"this_property": ["r²SCAN single point with independent-particle optics (8 atoms, 405 k-points, 124 bands, k·p interpolation between the k-points): 58 s on 4 vCPUs (Intel Xeon)."]}}